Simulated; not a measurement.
{"formula": "Tl3Np3ZrS8", "space_group": "R-3m", "property": "orbital make-up of the electronic states", "method": {"name": "r²SCAN+rVV10, with Löwdin's projections of the states", "program": "our DFT code", "known_error": "In our tests on 61 crystals, our DFT code and VASP agreed within 0.05 eV on a centre and 1 point on a share nine times in ten, but another choice of orbitals often changes a share by 10 to 60% of itself, and typically moves a centre by 0.1 eV, or by 0.3 for an early metal's d and 0.7 for a metal's p."}, "notes": ["Our DFT code projects the states on free atoms' orbitals, made orthogonal by Löwdin's method, and our own script averages over energy, so counts and shares are approximate.", "A shell's centre is the mean energy of the middle 80% of its filled states, over all its element's atoms, and its marks are the means around their 10% and 90% points. Its count includes its share of the bonds, so a formally empty shell has one too.", "Energies are from the valence-band top, and states are counted down to −12 eV, or −17 for Tl 6s, Tl 6p, Np 6d, Zr 4d and S 3p. A shell may have gaps between its marks, so its centre is a mean and needn't be a level. Weight in a distant band can pull a mark far out, and the centre too.", "In reality the 5f states of Np are much changed by spin–orbit coupling and by correlation, which are left out, so their figures are only a rough guide.", "The shares of the highest filled and the lowest empty state are means over any states that are degenerate with them. Those within 0.3 eV can differ, since a flatter band nearby can outweigh that state.", "The rest of the states lies in shells that aren't named, such as most elements' outer s, or in no orbital, as between the atoms. Most metals' empty p shells aren't projected on, so their neighbours' counts and shares take in part of that weight.", "The d shell of Np is wide enough to take in part of the neighbours' states, so its weight in the filled states can be too high.", "These states are calculated without spin–orbit coupling, which would split Tl 6p.", "The remaining notes are on the crystal's structure and ground state.", "A partly filled 5f shell has several states in r²SCAN, and a calculation can end in one that is up to 0.1 eV per atom above the lowest, with another gap and another ranking of the magnetic orders.", "The ground state's moments on neptunium are the spins alone, without the orbital moments that spin–orbit coupling brings. The real moments on neptunium, and their order, may be quite different, or they may vanish.", "r²SCAN puts the filled 5f levels of neptunium too high and the empty ones too low, so the real gap may be much wider than r²SCAN's.", "With spin–orbit coupling a gap in r²SCAN+rVV10 is usually too narrow, so it needn't be nearer the real one than the gap without.", "r²SCAN+rVV10 can choose the wrong magnetic order, or give one to a crystal that really has none."], "caution": "The crystal's structure or ground state is in some doubt; see the notes after the results.", "structure": {"cell": {"a": 8.034, "c": 22.322}, "sites": [["Tl", "9d", 0.5, 0, 0.5], ["Np", "9e", 0.5, 0, 0], ["Zr", "3a", 0, 0, 0], ["S", "6c", 0, 0, 0.2655], ["S", "18h", 0.1556, 0.8444, 0.0649]], "relaxed_in": "r²SCAN+rVV10", "starting_structure": "a calculated one from the Alexandria database"}, "values": {"filled_shells": {"Tl 6s": {"electrons_per_atom": 1.9, "centre_eV": -5.39, "lower_mark_eV": -7.0, "upper_mark_eV": -2.2}, "Tl 6p": {"electrons_per_atom": 0.9, "centre_eV": null, "lower_mark_eV": null, "upper_mark_eV": -2.8}, "Np 6d": {"electrons_per_atom": 2.0, "centre_eV": null, "lower_mark_eV": null, "upper_mark_eV": -2.3}, "Np 5f": {"electrons_per_atom": 4.2, "centre_eV": -0.9, "lower_mark_eV": -2.5, "upper_mark_eV": -0.4}, "Zr 4d": {"electrons_per_atom": 2.5, "centre_eV": null, "lower_mark_eV": null, "upper_mark_eV": -2.1}, "S 3p": {"electrons_per_atom": 4.6, "centre_eV": -3.59, "lower_mark_eV": -5.1, "upper_mark_eV": -2.4}}, "shares_within_0.3_eV_of_the_valence_band_top_percent": {"Np 5f": 75, "S 3p": 17, "Np 6d": 4, "Zr 4d": 2, "Tl 6p": 1, "the rest": 1}, "shares_within_0.3_eV_of_the_conduction_band_bottom_percent": {"Zr 4d": 36, "Np 6d": 33, "S 3p": 12, "Np 5f": 7, "Tl 6p": 5, "the rest": 7}, "shares_of_the_highest_filled_state_percent": {"Np 5f": 73, "S 3p": 26, "the rest": 1}, "shares_of_the_lowest_empty_state_percent": {"Zr 4d": 40, "Np 6d": 39, "Tl 6p": 8, "S 3p": 7, "the rest": 6}, "other_spins_edge_below_the_valence_band_top_eV": 1.47, "other_spins_edge_above_the_conduction_band_bottom_eV": 0.35, "top_and_bottom_have_opposite_spins": false}, "ground_state": {"method": "r²SCAN+rVV10", "program": "our DFT code", "energy_above_hull_meV_per_atom": 45, "magnetic_order": "ferromagnetic", "kind_of_order_is_decided_in_this_method": false}, "notes_on_the_results": {"notes": ["Part of Tl 6p lies far down, among the s bands, which pull its lower mark down to −13.3 eV, and can pull its centre too, which comes out at −5.60 eV, so neither is given as a value.", "Part of Np 6d lies far down, among the s bands, which pull its lower mark down to −13.4 eV, and can pull its centre too, which comes out at −5.25 eV, so neither is given as a value.", "Part of Zr 4d lies far down, among the s bands, which pull its lower mark down to −10.5 eV, and can pull its centre too, which comes out at −4.31 eV, so neither is given as a value.", "The remaining notes are on the crystal's structure and ground state.", "The magnetic order is undecided, since the lowest states are too close to rank with confidence.", "The gap depends on the order: in r²SCAN+rVV10 and on the same k-points, another state, with opposed spins and no net moment, has a gap that is 0.07 eV wider."]}, "run_times": {"this_property": ["Our DFT code, r²SCAN+rVV10 single point with density of states (15 atoms, 5×5×5 k-mesh, 9×9×9 k-mesh for the density of states, spin-polarised): 3.6 min on 16 vCPUs (Intel Xeon)."]}}